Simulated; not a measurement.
{"formula": "SnSb2Se5", "space_group": "P1", "property": "one free layer's structure and bands, and the energy to peel it off the crystal", "method": {"name": "r²SCAN+rVV10, with HSE06 for the gap that is marked so", "program": "dft", "known_error": "In our tests its exfoliation energies lay within the wide scatter of measurements for three crystals and 35% under the one measurement for a fourth, the gaps of 11 monolayers were on average a fifth narrower than tunnelling spectra give on a substrate (which itself narrows them), and the ionisation energies of three dichalcogenides were within 0.15 eV of the usual values on a substrate, so that with the narrow gaps their affinities came out 0.4 to 0.6 eV too large, while wide-gap BN's ionisation energy was 1.5 eV too small. Those tests were all without HSE06."}, "notes": ["A layer's two faces differ, and the crystal's layers all point one way, so the free layer's energy includes that of the field across it, which the crystal lacks.", "Here k is in the reciprocal vectors of the layer's cell.", "The layer is polar, so its ionisation energies and affinities are for its lower face and then its upper one, by the heights in its structure.", "The layer's other figures leave out spin–orbit coupling.", "The layer was relaxed with about 14 Å of vacuum between its images, keeping its symmetry, and wasn't tested for distortions or unstable vibrations. Its cell is converged to about 0.3% by its stress, with any steps made between relaxations in fixed cells.", "The space group and the ground state are the bulk crystal's, as are the sizes of the errors in the later notes, though their warnings about the method hold for the layer too.", "The remaining notes are on the crystal's structure and ground state.", "The gap in r²SCAN+rVV10 is typically 20 to 30% too narrow, by our tests."], "caution": "Some of these results are doubtful; see the notes after them.", "structure": {"free_layer": {"layer_group_in_its_standard_setting": "p1", "cell": {"a": 6.865, "b": 7.136, "gamma": 90.73}, "columns": ["element", "x", "y", "height_Å"], "atoms": [["Sn", 0.9952, 0.0058, -0.214], ["Sb", 0.5059, 0.8264, -0.07], ["Sb", 0.158, 0.481, 1.007], ["Se", 0.7723, 0.8413, -1.878], ["Se", 0.2758, 0.5989, -1.307], ["Se", 0.3282, 0.1199, -0.972], ["Se", 0.8326, 0.3206, 0.322], ["Se", 0.0194, 0.801, 1.878]], "relaxed_in": "r²SCAN+rVV10"}, "bulk_crystal": {"cell": {"a": 6.834, "b": 6.534, "c": 7.131, "alpha": 118.77, "beta": 90.09, "gamma": 105.48}, "sites": [["Sn", "1a", 0, 0, 0], ["Sb", "1a", 0.1141, 0.8046, 0.3831], ["Sb", "1a", 0.4956, 0.9847, 0.8125], ["Se", "1a", 0.3415, 0.2327, 0.6982], ["Se", "1a", 0.3703, 0.1663, 0.1869], ["Se", "1a", 0.8129, 0.9282, 0.2848], ["Se", "1a", 0.8602, 0.2983, 0.9513], ["Se", "1a", 0.9429, 0.621, 0.6249]], "relaxed_in": "r²SCAN+rVV10", "starting_structure": "a calculated one from the Alexandria database"}}, "values": {"exfoliation_energy_meV_per_Å2": 13.9, "exfoliation_energy_meV_per_atom": 85, "layer_band_gap_eV": 1.76, "layer_gap_is_direct": false, "layer_least_direct_gap_eV": 1.89, "layer_valence_top_at": "Γ", "layer_conduction_bottom_at": "a point near k = (0.45, 0.08)", "layer_band_gap_hse06_eV": 2.31, "layer_band_gap_with_spin_orbit_eV": 1.71, "layer_ionisation_energy_eV": [5.89, 5.54], "layer_electron_affinity_eV": [4.13, 3.78], "layer_step_in_vacuum_level_eV": 0.35, "layer_magnetic_order": "none", "layer_thickness_between_outermost_nuclei_Å": 3.76, "layer_strain_when_freed_percent": {"least": -0.3, "greatest": 0.9}, "layer_spacing_in_the_crystal_Å": 5.45, "shortest_contact_between_layers_Å": 3.25}, "ground_state": {"method": "r²SCAN+rVV10", "program": "dft", "energy_above_hull_meV_per_atom": 107, "magnetic_order": "none"}, "notes_on_the_results": {"notes": ["Where the edges lie is less sure than the gap, since other valleys may come close.", "In HSE06, by the DFT code, at the same positions and without spin–orbit coupling or a dipole correction, the layer's gap is 2.31 eV, indirect by 0.14 eV. The crystal's gap in HSE06 is 2.07 eV.", "In the DFT code's r²SCAN+rVV10, with no dipole correction, the layer's gap is 1.71 eV with spin–orbit coupling and 1.76 eV without.", "The shortest contact between the crystal's layers is Sb–Se, which may be partly a chemical bond, unlike those in the van der Waals crystals of our tests."]}, "run_times": {"this_property": ["r²SCAN+rVV10 single point, 15 runs (8 atoms): from 17 s (9 k-points, cell with vacuum) to 28 s (80 k-points) on 4 vCPUs (AMD EPYC), summing to 5.5 min.", "r²SCAN+rVV10 relaxation in a fixed cell, 5 runs (8 atoms, 16 k-points, cell with vacuum): from 15 s (5 steps) to 18 s (8 steps) on 16 vCPUs (AMD EPYC), summing to 83 s.", "r²SCAN+rVV10 single point with band energies, 8 runs (8 atoms, cell with vacuum): from 11 s (12 k-points, bands at 17 k-points) to 38 s (12 k-points, bands at 101 k-points) on 16 vCPUs (AMD EPYC), summing to 3.0 min.", "HSE06 single point with band energies (8 atoms, 9 k-points, bands at 4 k-points, cell with vacuum): 26 s on 32 vCPUs (AMD EPYC).", "HSE06 single point with band energies (8 atoms, 48 k-points, bands at 5 k-points): 32 s on 16 vCPUs (AMD EPYC).", "r²SCAN+rVV10+SOC single point with band energies (8 atoms, 9 k-points, bands at 16 k-points, cell with vacuum): 28 s on 16 vCPUs (AMD EPYC).", "Together these used 2.0 vCPU-hours."]}}